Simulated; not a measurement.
{"formula": "La2CoGa4Sn2", "space_group": "I4/mmm", "property": "plasma frequency and Fermi velocity", "method": {"name": "r²SCAN", "program": "The DFT code and BoltzTraP2 26.3.1", "known_error": "In our tests on 28 metals, its plasma frequencies missed the measured ones by 13% in the median and were mostly too high, most of all in the magnets Fe and FeSn, at 1.7 and 2.6 times the measured."}, "notes": ["BoltzTraP2 interpolated the bands from 1590 irreducible k-points. The sums over the Fermi surface are at 300 K, without spin–orbit coupling, averaged over magnetic domains. The plasma frequency is Drude's, unscreened. All electrons are taken to have one mean free path λ, which isn't calculated. Correlations that make electrons heavier are left out.", "These are the figures of the magnetic order that is given, and can change much with that order.", "The remaining notes are on the crystal's structure and ground state.", "r²SCAN puts the magnetic metals Cr, Fe and Co too low in energy beside many of their compounds, so one that has been made can seem unstable, most of all where that element is among its competing phases."], "caution": "The crystal's structure or ground state is in some doubt; see the notes after the results.", "structure": {"cell": {"a": 6.515, "c": 9.132}, "sites": [["La", "4d", 0, 0.5, 0.25], ["Co", "2a", 0, 0, 0], ["Ga", "8h", 0.2715, 0.2715, 0], ["Sn", "4e", 0, 0, 0.2839]], "relaxed_in": "r²SCAN", "starting_structure": "a calculated one from the Alexandria database"}, "values": {"plasma_frequency_eV": 2.8, "rms_fermi_velocity_1e5_m_per_s": 4.04, "resistivity_times_mean_free_path_1e-16_ohm_m2": 27.0, "lowest_plasma_frequency_eV": 2.78, "highest_plasma_frequency_eV": 2.84, "resistivity_times_mean_free_path_along_best_axis_1e-16_ohm_m2": 26.1, "resistivity_times_mean_free_path_along_worst_axis_1e-16_ohm_m2": 27.5}, "ground_state": {"method": "r²SCAN", "program": "dft", "energy_above_hull_meV_per_atom": 113, "magnetic_order": "antiferromagnetic"}, "notes_on_the_results": {"notes": ["The plasma frequency is 2.78 eV in the ab plane and 2.84 along c, with a root mean square of 2.80. On their own k-mesh, these sums have 0.40 states per eV and atom at the Fermi level.", "The resistivity times λ is 27.5 × 10⁻¹⁶ Ω m² in the ab plane and 26.1 along c, with a harmonic mean of 27.0.", "The remaining notes are on the crystal's structure and ground state.", "Only some starts reach its moments, and DFT often gives such a metal moments that the real one lacks, so this one's may not be real."]}, "run_times": {"this_property": ["r²SCAN single point with band energies, 11 runs (18 atoms, 256 k-points, spin-polarised): from 35 s (bands at 42 k-points) to 3.2 min (bands at 320 k-points) on 16 vCPUs, summing to 21 min.", "BoltzTraP2, band interpolation and Boltzmann transport, 5 runs (18 atoms): from 3 s (12 bands, 42 irreducible k-points) to 15 s (14 bands, 1,590 irreducible k-points) on 4 vCPUs (AMD EPYC), summing to 28 s.", "Together these used 5.6 vCPU-hours."]}}